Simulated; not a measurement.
{"formula": "Cs3ErSc2Te6", "space_group": "C2/m", "property": "relaxed structure and formation energy", "method": {"name": "r²SCAN+rVV10", "program": "our DFT code"}, "notes": ["A learned potential took the relaxation's first steps, and DFT finished it. No distortion of lower symmetry was looked for, except any that an order of spins or orbitals brings, so the crystal may be unstable against one.", "The values with spin–orbit coupling rest on a further run, with no atom moved. All the others leave it out. In our tests on six compounds, our DFT code and VASP differed by 0.01 eV per atom on average in the coupling's effect on the formation energy.", "The hull is built from a list of measured and predicted phases of these elements, in the same method. Most of those were relaxed by a learned potential and then loosely by DFT, which in a few left the potential's cell as it was.", "A label such as Cs1 counts that element's sites, in the structure's order.", "The formation energy is relative to bcc Cs, hcp Er (taken without spin, though weak 5d moments would lower that metal by about 20 meV per atom in r²SCAN with 4f frozen), hcp Sc (ferromagnetic in r²SCAN+rVV10, unlike the real metal; the moments lower that metal by about 40 meV per Sc atom) and trigonal Te.", "Our list of phases has no other structure of this formula, so none was compared.", "Er is calculated as trivalent, with its 4f electrons held in the core, so their moment and levels are left out. Its PAW file is pslibrary's, regenerated with an added f projector that was set by agreement with VASP.", "Holding 4f in the core leaves false steps in formation energy from one lanthanide to the next. The energy above the hull mostly cancels these steps. A frozen 4f shell overstates the lanthanides' contraction. In our r²SCAN tests against measured cells, insulators' volumes were typically 2% too large with Pr or Nd and 1 to 2% too small with Dy to Tm, against 0.5% too large with Y, La or Lu.", "The gap in r²SCAN+rVV10 is typically 20 to 30% too narrow, by our tests.", "With spin–orbit coupling a gap in r²SCAN+rVV10 is usually too narrow, so it needn't be nearer the real one than the gap without.", "Its values with spin–orbit coupling are our DFT code's without it, plus the changes that VASP finds in r²SCAN, since our DFT code can't add it with our PAW files that hold 4f electrons in the core."], "structure": {"cell": {"a": 7.56, "b": 13.093, "c": 9.162, "beta": 105.97}, "sites": [["Cs", "2a", 0, 0, 0], ["Cs", "4g", 0, 0.3368, 0], ["Er", "2d", 0, 0.5, 0.5], ["Sc", "4h", 0, 0.167, 0.5], ["Te", "4i", 0.2188, 0, 0.6835], ["Te", "8j", 0.2328, 0.3289, 0.6851]], "relaxed_in": "r²SCAN+rVV10", "before_relaxation": {"source": "a calculated one from the Alexandria database", "space_group": "C2/m", "cell": {"a": 7.662, "b": 13.271, "c": 9.22, "beta": 106.09}, "sites": [["Cs", "2a", 0, 0, 0], ["Cs", "4g", 0, 0.3362, 0], ["Er", "2d", 0, 0.5, 0.5], ["Sc", "4h", 0, 0.167, 0.5], ["Te", "4i", 0.218, 0, 0.6822], ["Te", "8j", 0.2325, 0.3286, 0.6834]]}}, "values": {"formation_energy_eV_per_atom": -1.533, "energy_above_hull_meV_per_atom": 4, "band_gap_eV": 1.21, "gap_is_direct": false, "least_direct_gap_eV": 1.76, "density_g_per_cm3": 5.41, "volume_Å3_per_atom": 36.33, "magnetic_order_without_4f_moments": "none", "formation_energy_with_spin_orbit_eV_per_atom": -1.521, "band_gap_with_spin_orbit_eV": 0.92, "least_direct_gap_with_spin_orbit_eV": 1.47, "dimensions_of_bonding": 3, "is_polar": false, "nearest_neighbours_Å": {"Sc–Te": 2.97, "Er–Te": 3.05, "Cs–Te": 3.71}, "neighbours": {"Cs1": "6 Te (2 at 3.71 and 4 at 3.77 Å)", "Cs2": "6 Te (2 at 3.73, 2 at 3.76 and 2 at 3.77 Å)", "Er": "6 Te (2 at 3.05 and 4 at 3.06 Å) [ErTe₆ octahedron, angles 86 to 94°]", "Sc": "6 Te at 2.97 Å [ScTe₆ octahedron, angles 85 to 93°]", "Te1": "2 Sc at 2.97 Å, 1 Er at 3.05 Å and 3 Cs (1 at 3.71 and 2 at 3.76 Å)", "Te2": "2 Sc at 2.97 Å, 1 Er at 3.06 Å and 3 Cs (1 at 3.73 and 2 at 3.77 Å)"}, "lowest_mixture_of_other_formulas": [{"formula": "CsScTe2", "space_group": "P6_3/mmc", "share_of_atoms": 0.667, "formation_energy_eV_per_atom": -1.485, "structure_is_from": "Alexandria"}, {"formula": "CsErTe2", "space_group": "R-3m", "share_of_atoms": 0.333, "formation_energy_eV_per_atom": -1.641, "structure_is_by_analogy": true}], "energy_above_that_mixture_meV_per_atom": 4}, "notes_on_the_results": {"notes": ["Through its 6 Te, Er shares edges with 6 Sc. Through its 6 Te, Sc shares edges with 3 Er and 3 Sc. That count leaves out Cs.", "No moments survive from a start with parallel spins.", "The band gap is indirect, from Γ to the zone-boundary point k = (0.5, 0.5, −0.5). The least direct gap lies at Γ. Here k is in the reciprocal axes of the conventional cell.", "In VASP's r²SCAN, the gap with spin–orbit coupling is 0.94 eV, against 1.23 eV without it. Its band edges weren't searched for again with spin–orbit coupling, so its gap with that may be too wide."], "on_the_method": {"known_error": "On compounds with a large volume per atom in our tests, it missed measured formation enthalpies by 0.06 eV per atom and volumes by 1.7% on average. Its competing phases and elements may have used any of our builds. Put on one zero, their energies agreed within 0.13 meV per atom in nine of ten, but about one magnetic run in fifty ended in another state."}}, "run_times": {"relaxation_and_ground_state": ["The learned potential PET-OMat, first guess at the structure, which DFT may not use (12 atoms): 5 s on 4 vCPUs (AMD EPYC).", "Our DFT code, r²SCAN+rVV10 single point (12 atoms, 3×3×3 k-mesh, spin-polarised): 36 s on 4 vCPUs (Intel Xeon).", "Our DFT code, r²SCAN+rVV10 relaxation, 2 runs (12 atoms): 12 s (3×3×3 k-mesh, 6 steps) and 13 s (100 k-points, 2 steps) on 16 vCPUs (Intel Xeon).", "Our DFT code, r²SCAN+rVV10 single point with band energies, 3 runs (12 atoms, 3×3×3 k-mesh): from 9 s (bands at 44 k-points) to 29 s (bands at 77 k-points) on 16 vCPUs (Intel Xeon), summing to 48 s."]}}